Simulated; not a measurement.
{"formula": "TlNb2PS10", "space_group": "Pc", "property": "large polarons", "method": {"name": "r²SCAN+rVV10, by Fröhlich's model and Feynman's solution of it, from the band masses, the Born charges and the vibrations at Γ, with the response to a field in r²SCAN", "program": "dft", "known_error": "In our tests on six simple semiconductors and halides, the electrons' coupling lay within 20% of the value that follows from measurements in five (listed by Devreese, arXiv:cond-mat/0004497) and was half of it in CuCl (whose measured phonon we took from memory), and holes, edges of d or f bands and compounds of Pb, Bi or Po weren't tested."}, "notes": ["Spin–orbit coupling is left out. Where an edge is made of the levels of Tl, other than s levels, it can change that carrier's mass severalfold, and the other values change with the mass.", "Masses are in electron masses, at the polar phonons' energy from each band edge, and α is the Fröhlich coupling. The model leaves out short-range forces, which can trap a carrier whatever its α.", "Here k is in the reciprocal vectors of the cell that is given.", "The remaining notes are on the crystal's structure and ground state.", "The gap in r²SCAN+rVV10 is typically 20 to 30% too narrow, by our tests."], "caution": "Some of these results are doubtful; see the notes after them.", "values": {"electron_frohlich_coupling": null, "electron_polaron_binding_meV": null, "electron_polaron_mass_m_e": null, "hole_frohlich_coupling": null, "hole_polaron_binding_meV": null, "hole_polaron_mass_m_e": null, "mean_longitudinal_polar_phonon_meV": null}, "structure": {"cell": {"a": 6.944, "b": 7.347, "c": 13.055, "beta": 106.53}, "sites": [["Tl", "2a", 0, 0.0095, 0], ["Nb", "2a", 0.4167, 0.4352, 0.2424], ["Nb", "2a", 0.4248, 0.4442, 0.9528], ["P", "2a", 0.5773, 0.094, 0.122], ["S", "2a", 0.1552, 0.3632, 0.3316], ["S", "2a", 0.1549, 0.3722, 0.7881], ["S", "2a", 0.1594, 0.45, 0.0582], ["S", "2a", 0.3532, 0.3329, 0.5889], ["S", "2a", 0.373, 0.0908, 0.2097], ["S", "2a", 0.4356, 0.0876, 0.9605], ["S", "2a", 0.6792, 0.3493, 0.4142], ["S", "2a", 0.685, 0.3602, 0.1388], ["S", "2a", 0.6968, 0.3896, 0.8635], ["S", "2a", 0.7867, 0.0939, 0.672]], "relaxed_in": "r²SCAN+rVV10", "starting_structure": "a calculated one from the Materials Project"}, "ground_state": {"method": "r²SCAN+rVV10", "program": "dft", "energy_above_hull_meV_per_atom": 0, "magnetic_order": "none"}, "notes_on_the_results": {"notes": ["A polar vibration is so soft that the coupling depends on small errors in the forces. The lowest polar one lies at 21 cm⁻¹, and its kinetic energy is 58% Tl and 35% S. Adding (2.5 meV)² to the square of each vibration's energy changes the coupling by more than our limit of 8%.", "ε∞ is 6.27 and ε₀ is 10.7, and 1/ε∞ − 1/ε₀, as a mean over directions, is 0.0666. The longitudinal polar modes that screen most lie between 4 and 41 meV. One mean stands for them only roughly. Of all this, only ε∞ counts as a value.", "Electrons, at a point near k = (0.3, 0.5, −0.13): the conductivity mass is 1.5, and α uses ⟨√m⟩² = 1.8. Summed over the polar modes, α is 3.68, and with a mean phonon of 10 meV the length √(ħ/2mω) is 14.8 Å. The polaron is bound by 38.3 meV, and its mass is 4.5. With the band's anisotropy, the coupling is taken to add to the polaron's mass as α = 4.38 would in a round band. By direction and band, the masses run from about 0.84 to 5.1 or more, so one mass stands for them only roughly. None of these numbers for the electrons counts as a value, since they rest on that soft vibration.", "Holes, at a point near k = (0.43, 0.06, −0.49): the conductivity mass is 1.6, and α uses ⟨√m⟩² = 2.0. Summed over the polar modes, α is 4.03, and with a mean phonon of 9 meV the length √(ħ/2mω) is 14.3 Å. The polaron is bound by 40.5 meV, and its mass is 6.2. With the band's anisotropy, the coupling is taken to add to the polaron's mass as α = 5.01 would in a round band. By direction and band, the masses run from about 1.0 to 11 or more, so one mass stands for them only roughly. None of these numbers for the holes counts as a value, since they rest on that soft vibration.", "With so narrow a calculated gap, ε∞ and a light band's mass can be far off, and the polarons' values with them.", "The remaining notes are on the crystal's structure and ground state.", "The crystal's strongest bonds, judged by their lengths, formed layers before its relaxation, and now form a three-dimensional network."]}, "run_times": {"this_property": ["r²SCAN+rVV10 finite-difference Γ-point phonons with their ground state (28 atoms, 36 k-points): 20 min on 16 vCPUs (Intel Xeon).", "r²SCAN DFPT permittivity and Born charges with their ground state (28 atoms, 36 k-points, further k-points of its own for the field's response): 85 s on 16 vCPUs (Intel Xeon).", "r²SCAN+rVV10 single point with band energies, 6 runs (28 atoms, 16 k-points): from 10 s (bands at 1 k-point) to 3.0 min (bands at 393 k-points) on 16 vCPUs (Intel Xeon), summing to 5.7 min.", "Together these used 7.3 vCPU-hours."]}}